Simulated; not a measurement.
{"formula": "TlCdF3", "space_group": "R3c", "property": "orbital make-up of the electronic states", "method": {"name": "r²SCAN, with Löwdin's projections of the states", "program": "our DFT code", "known_error": "In our tests on 61 crystals, our DFT code and VASP agreed within 0.05 eV on a centre and 1 point on a share nine times in ten, but another choice of orbitals often changes a share by 10 to 60% of itself, and typically moves a centre by 0.1 eV, or by 0.3 for an early metal's d and 0.7 for a metal's p."}, "notes": ["Our DFT code projects the states on free atoms' orbitals, made orthogonal by Löwdin's method, and our own script averages over energy, so counts and shares are approximate.", "A shell's centre is the mean energy of the middle 80% of its filled states, over all its element's atoms, and its marks are the means around their 10% and 90% points. Its count includes its share of the bonds, so a formally empty shell has one too.", "What a shell has below the lowest energy that is counted, as in the 2s bands of N, O and F, is left out, so its count can be short.", "In our tests against measurement (in arXiv:1505.05245 and arXiv:2007.11150), r²SCAN put the d states of Zn and Cd 1.6 to 3.2 eV too high.", "Energies are from the valence-band top, and states are counted down to −12 eV, or −17 for Tl 6s and Cd 4d. A shell may have gaps between its marks, so its centre is a mean and needn't be a level. Weight in a distant band can pull a mark far out, and the centre too.", "The shares of the highest filled and the lowest empty state are means over any states that are degenerate with them. Those within 0.3 eV can differ, since a flatter band nearby can outweigh that state.", "The rest of the states lies in shells that aren't named, such as most elements' outer s, or in no orbital, as between the atoms. Most metals' empty p shells aren't projected on, so their neighbours' counts and shares take in part of that weight.", "These states are calculated without spin–orbit coupling, which would split Tl 6p.", "The remaining notes are on the crystal's structure and ground state.", "Without spin–orbit coupling, the gap in r²SCAN of a halide of Tl or Pb is typically about 10% too narrow.", "With spin–orbit coupling a gap in r²SCAN is usually too narrow, so it needn't be nearer the real one than the gap without."], "structure": {"cell": {"a": 6.246, "c": 15.04}, "sites": [["Tl", "6a", 0, 0, 0], ["Cd", "6a", 0, 0, 0.2466], ["F", "18b", 0.1157, 0.338, 0.3269]], "relaxed_in": "r²SCAN", "starting_structure": "a calculated one from the Alexandria database"}, "values": {"filled_shells": {"Tl 6s": {"electrons_per_atom": 1.9, "centre_eV": -1.85, "lower_mark_eV": -3.8, "upper_mark_eV": -0.1}, "Tl 6p": {"electrons_per_atom": 0.4, "centre_eV": -2.48, "lower_mark_eV": -4.4, "upper_mark_eV": -1.5}, "Cd 4d": {"electrons_per_atom": 9.9, "centre_eV": -5.33, "lower_mark_eV": -6.1, "upper_mark_eV": -2.7}, "F 2p": {"electrons_per_atom": 5.7, "centre_eV": -2.22, "lower_mark_eV": -4.6, "upper_mark_eV": -0.9}}, "shares_within_0.3_eV_of_the_valence_band_top_percent": {"F 2p": 50, "Tl 6s": 46, "Cd 4d": 3, "Tl 6p": 1, "the rest": 1}, "shares_within_0.3_eV_of_the_conduction_band_bottom_percent": {"Tl 6p": 63, "F 2p": 12, "Tl 6s": 1, "Cd 4d": 1, "the rest": 23}, "shares_of_the_highest_filled_state_percent": {"Tl 6s": 52, "F 2p": 46, "Cd 4d": 1, "the rest": 1}, "shares_of_the_lowest_empty_state_percent": {"Tl 6p": 64, "F 2p": 13, "Cd 4d": 1, "the rest": 22}}, "ground_state": {"method": "r²SCAN", "program": "our DFT code", "energy_above_hull_meV_per_atom": 0, "magnetic_order": "none"}, "run_times": {"this_property": ["Our DFT code, r²SCAN single point with density of states (10 atoms, 5×5×5 k-mesh, 11×11×11 k-mesh for the density of states): 16 s on 16 vCPUs (AMD EPYC)."]}}